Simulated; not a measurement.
{"formula": "Hf2ZrNi4Sb4", "space_group": "I-42m", "property": "piezoelectric response", "method": {"name": "r²SCAN, from the Berry phases and stresses of strained cells, the Born charges and the vibrations at Γ, at 0 K", "program": "dft", "known_error": "In our tests of r²SCAN on three crystals like wurtzite, d₃₃ was 2 to 20% from the measured one, and a soft crystal's coefficients, or those whose electrons' and atoms' parts largely cancel, can be much further off."}, "notes": ["The coefficients are the independent ones of one domain, in Voigt's notation, with x along a and y in the plane of a and b. e is for a held strain, and d for a free crystal. Both change sign in the inverted crystal.", "The values leave out spin–orbit coupling."], "caution": "Some of these results are doubtful; see the notes after them.", "values": {"largest_longitudinal_e_C_per_m2": 0.02, "largest_longitudinal_d_pC_per_N": 0.1, "largest_shear_d_pC_per_N": 0.6, "size_of_hydrostatic_d_pC_per_N": 0.0, "largest_longitudinal_g_mV_m_per_N": 0.7, "largest_thickness_coupling_k2_percent": 0.0, "largest_shear_thickness_coupling_k2_percent": 0.0, "largest_clamped_film_e31f_C_per_m2": 0.04, "largest_harvesting_figure_GPa": 0.01, "e_C_per_m2": {"e14": 0.01, "e36": 0.04}, "d_pC_per_N": {"d14": 0.1, "d36": 0.6}, "elastic_constants_GPa": {"C11": 225, "C12": 71.6, "C13": 69.4, "C33": 217, "C44": 66.2, "C66": 70.9}}, "structure": {"cell": {"a": 6.053, "c": 11.943}, "sites": [["Hf", "4d", 0, 0.5, 0.25], ["Zr", "2a", 0, 0, 0], ["Ni", "8i", 0.2399, 0.2399, 0.1298], ["Sb", "4c", 0, 0.5, 0], ["Sb", "4e", 0, 0, 0.2631]], "relaxed_in": "r²SCAN", "starting_structure": "a calculated one from the Open Quantum Materials Database"}, "ground_state": {"method": "r²SCAN", "program": "dft", "energy_above_hull_meV_per_atom": 0, "magnetic_order": "none"}, "notes_on_the_results": {"notes": ["The longitudinal e is largest in size along (x, y, z) = (0.58, 0.58, 0.58), at +0.02 C/m². Of that, −0.04 comes from the electrons with the atoms held, and +0.06 from the atoms' shifts, to which the vibration at 207 cm⁻¹ (43% Ni, 35% Sb and 12% Zr, by kinetic energy) gives +0.04.", "A plate's most nearly longitudinal thickness vibration has a coupling k² of under 0.1%, however the plate is cut. A shear thickness vibration's k² is under 0.1% in any cut.", "In a film that its substrate holds in the plane, the transverse coefficient e₃₁,f, which is the charge on its faces for a stretch in the plane, is up to 0.04 C/m² in size, with the film's normal along (x, y, z) = (0.21, 0.21, 0.96). The harvesting figure e₃₁,f²/ε is under 0.1 GPa.", "In size, the largest longitudinal d is 0.1 pC/N, along (x, y, z) = (0.58, 0.58, 0.58). The largest voltage coefficient g of a plate with electrodes on its faces, which is d over the free crystal's permittivity, both along its normal, is 0.7 mV m/N, along (x, y, z) = (0.58, 0.58, 0.58). The largest shear coefficient of any cut is 0.6 pC/N in size, with the field along c, and the shear in the plane normal to the field. The crystal isn't polar, so an equal pressure on all sides gives no polarisation.", "No total e here reaches 0.1 C/m², and two programs' values can differ by 0.02 C/m², so e and the figures that follow from it are rough.", "The remaining notes are on the crystal's structure and ground state.", "Without spin–orbit coupling, a narrow gap in r²SCAN of a compound of Sb, Te, Hg or Tl can be too wide as well as too narrow."]}, "run_times": {"this_property": ["r²SCAN DFPT Γ-point phonons, permittivity and Born charges with their ground state (11 atoms, 5×5×5 k-mesh, further k-points of its own for the field's response): 89 s on 16 vCPUs (AMD EPYC).", "r²SCAN single point with Berry-phase polarisation, 5 runs (11 atoms, 6×6×6 k-mesh): 27 to 68 s each on 4 vCPUs (AMD EPYC), summing to 4.2 min.", "Together these used 41 vCPU-minutes."]}}